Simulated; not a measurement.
{"formula": "KAgCO3", "space_group": "Ibca", "property": "Bader charges", "method": {"name": "r²SCAN, with Bader's analysis of the density", "program": "our DFT code", "known_error": "In our tests on over 100 crystals, our DFT code's and VASP's mean charges of an element differed by 0.01 e in the median, and by about 0.3 e at most, in perchlorates, where our DFT code's match a calculation with all the electrons."}, "notes": ["Sites are numbered by element in the order of the structure's list, and are given only where an element's atoms differ by 0.05 e or more.", "A Bader charge is not an oxidation state: in a salt it's usually smaller, and in an alloy it also counts how the atoms share the space.", "Our own script averages the atoms' charges, and gives any maximum of the density on a bond between two like atoms of a non-metal or metalloid to those atoms.", "The remaining notes are on the crystal's structure and ground state.", "r²SCAN puts Cu's and Ag's filled d levels too high, so such a compound's gap is typically 0.8 to 1.5 eV too narrow, and can close."], "caution": "The crystal's structure or ground state is in some doubt; see the notes after the results.", "structure": {"cell": {"a": 5.685, "b": 5.882, "c": 20.581}, "sites": [["K", "8e", 0, 0.25, 0.1808], ["Ag", "8d", 0.25, 0.3648, 0], ["C", "8e", 0, 0.25, 0.3727], ["O", "8e", 0, 0.25, 0.3108], ["O", "16f", 0.1432, 0.115, 0.4028]], "relaxed_in": "r²SCAN", "starting_structure": "a calculated one from the Materials Project"}, "values": {"mean_charges_e": {"K": 0.88, "Ag": 0.57, "C": 2.33, "O": -1.26}, "charges_of_unlike_sites_e": {"O1": -1.32, "O2": -1.23}, "mean_basin_volumes_Å3": {"K": 18.9, "Ag": 19.3, "C": 3.0, "O": 14.9}}, "ground_state": {"method": "r²SCAN", "program": "our DFT code", "energy_above_hull_meV_per_atom": 0, "magnetic_order": "none"}, "notes_on_the_results": {"notes": ["The remaining notes are on the crystal's structure and ground state.", "The crystal's relaxation moved far from the starting structure."]}, "run_times": {"this_property": ["Our DFT code, r²SCAN single point with Bader charges (24 atoms, 147 k-points): 17 s on 16 vCPUs (Intel Xeon)."]}}